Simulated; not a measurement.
{"title": "HF adding across the Ge–N back bond (to *NH) of (*N)₂(*NH)GeF, with H₂O as the proton's relay, on β-Si₃N₄(0001) with 6.0 NH₂ and 6.0 NH per nm²", "sort": "addition across a back bond", "process": "chemical etching, by neutral molecules or atoms in a vacuum, with no ions, light or solvent", "equation": "(*N)₂(*NH)GeF + HF(g) + H₂O(g) → (*N)₂GeF₂···*NH₂ + H₂O(g)", "notation": "A star marks an atom that is bound to the rest of the solid, a dot a dangling bond, and (g) one molecule or atom in the gas.", "surface": "β-Si₃N₄(0001) with 6.0 NH₂ and 6.0 NH per nm². Ge took the place of the reacting Si atom. On the reacting Ge atom, F took the place of NH₂.", "molecules": ["HF, hydrogen fluoride", "H₂O, water"], "series": [{"series": "A molecule breaks one of a surface atom's bonds (the etchant: HF; the surface: β-Si₃N₄(0001) with 6.0 NH₂ and 6.0 NH per nm²; the site: 1; the bond: to *NH (a back bond); the atom's end groups: F; the atom's bonds to the solid: 3; the reacting element: Ge)", "what_changes": "the proton's relay", "here": "H₂O"}, {"series": "A molecule breaks one of a surface atom's bonds (the etchant: HF; the proton's relay: H₂O; the surface: β-Si₃N₄(0001) with 6.0 NH₂ and 6.0 NH per nm²; the site: 1; the bond: to *NH (a back bond); the atom's end groups: F; the atom's bonds to the solid: 3)", "what_changes": "the reacting element", "here": "Ge"}, {"series": "A molecule breaks one of a surface atom's bonds (the etchant: HF; the proton's relay: H₂O; the surface: β-Si₃N₄(0001) with 6.0 NH₂ and 6.0 NH per nm²; the site: 1; the atom's end groups at first: F; the reacting element: Ge; the kind of bond: one to the solid; the earlier steps' gas: HF)", "what_changes": "the number of earlier steps on that atom", "here": "0, (*N)₂(*NH)GeF, bond to *NH (a back bond)"}], "method": {"slab": "The slab was cut from the bulk crystal, with five atomic planes. Its lowest layers are held at the bulk's places, and their cut bonds are capped with H. Its top was annealed with the learned potential PET-MAD-S 1.6, and r²SCAN+rVV10 then chose among several forms. For this record DFT relaxed all but the 60 held atoms of the slab's 157 (GeSi₄₄N₆₈H₄₃F), in a periodic cell of 13.16 by 13.16 Å at 120° (1.50 nm²) that is 25 Å high. The cell's sides and the held atoms' places were set beforehand, with our DFT code, another plane-wave PAW code.", "dft": "Plane-wave PAW DFT in VASP 6.6.1, with a cutoff of 500 eV, the Γ point alone, Gaussian smearing of 0.01 eV and a dipole correction. Each gas is one molecule in a box, at the same cutoff. The PAW datasets are VASP's F_GW_new, Ge_d, H_GW, N_GW_new, O_GW_new and Si, whose projectors are applied in real space on slabs. Structures were converged on r²SCAN+rVV10's own forces, to 0.03 eV/Å unless a doubt says otherwise, by our optimiser, in which a learned potential only chooses the next point. Each energy is then a single point from a fresh start, with its total moment held at a whole number. Where a closed shell on a slab had orbitals that polarise easily, or a narrow gap, a start with opposed moments was tried too, and a triplet if that won, if the gap was narrow or, in r²SCAN+rVV10, if one atom had filled and empty levels close together. A molecule with a small gap was tried at other total moments. Other methods began from r²SCAN+rVV10's moments, and on a slab kept an open shell's total. The lowest state is given, and that search can miss a lower one. The values in HSE06-D3(BJ), rev-vdW-DF2 and RPBE are such single points on r²SCAN+rVV10's structures, and not those methods' own minima or saddles. RPBE has no dispersion term, so can put a state that dispersion binds, as it does a large adsorbed molecule, far too high. Short launches in RPBE start each run, seed its spins, and print the charges of r²SCAN+rVV10's orbitals, which they then hold still. Their energies and forces, of which VASP can warn, aren't used. HSE06's exact exchange is on VASP's coarser grid (PRECFOCK = Fast), which by an estimate puts about 1% of such cases off by 0.02 to 0.05 eV, or over 10% of a small value.", "search": "Paths were searched with the potential PET-MAD (PET-MAD-S 1.6, learned from r²SCAN without spin), with D3(BJ) added. From 1 choice of reacting atoms it relaxed 179 poses with the bonds half made, tried to climb from 26 of them to saddles, and drove the bonds from 16 other starts, and found 31 paths, repeats included. 7 of the lowest paths were then tried in DFT. The record gives one that runs downhill from the gas if there is one, and otherwise the lowest, preferring those without side reactions. Each saddle has a negative curvature in DFT, and was followed down on both sides. A lower path, or another reaction altogether, may exist. Any barrier between the gas and the path's start wasn't searched for in DFT. Beside those counts, a second search from 40 new starts, with another learned potential, offered DFT two further paths. The path that is given came from it. The lowest product was also sought by a second search, from new starts. Adsorbed forms were then sought again, by 350 relaxations on PET-MAD, this time also keeping those in which a proton passes to a base. Some began on the nearby NH₂ groups, which was only tried for hydrogen halides. DFT relaxed 5 of the new forms, which gave the adsorbed complex.", "clusters": "A value “on a cluster” is the slab's in HSE06-D3(BJ), plus the named method's less HSE06-D3(BJ)'s on H16F2GeN4OSi2, which is cut from each structure around the reacting atoms, with H on its 10 cut bonds. A gas is its own cluster. Those runs are PySCF's, all-electron and scalar-relativistic (X2C), with density fitting and no counterpoise correction. The functionals are in x2c-TZVPPall with added diffuse functions, and the VV10 and rVV10 terms are evaluated on densities that were converged without them. CCSD(T) is on restricted Hartree–Fock orbitals in x2c-TZVPPall, with a frozen core, and without the empty natural orbitals that MP2 and HSE06 hardly fill. MP2 adds those orbitals and the step to x2c-QZVPPall with diffuse functions, without extrapolating. Whatever the cluster leaves out, such as most of a molecule's binding by dispersion, stays the hybrid's. As a test of the cut, the change from r²SCAN+rVV10 to HSE06-D3(BJ) in the barrier differs by 0.06 eV between cluster and slab, or 5% of that value. In six steps of deposition, ωB97M-V's values on a cluster lay a mean 0.07 eV (6%) from its values on the whole slab in our DFT code, mostly binding more, and 0.19 eV (25%) for one adsorption.", "zero_point_terms": "They are harmonic, from the vibrations of 12 atoms at and around the reacting bonds, with all the others held. DFT's are from central differences of 0.03 Å, which soften the turning of an X–H, so that a free H₂'s or HF's reads up to about 200i cm⁻¹. "}, "known_errors": ["Where 17 saddles from the same search were set against experiments, mostly for small molecules on silicon and metals, r²SCAN+rVV10's energy from the gas was off by 0.38 eV on average (70% of their mean size), and too low in 16. Against seven measured activation energies of eliminations from silanes, halodisilanes and germanes in the gas, r²SCAN+rVV10 with zero-point terms was off by 0.18 eV on average (8%), and missed our mark on the changes between like reactions (0.28 eV off, or about 100% of their mean size). On those molecules ωB97M-V (7%) and CCSD(T) (5%) met our marks. The highest step of one atom's removal didn't predict the measured activation energies of eight whole etches of Si and SiO₂, and missed our mark. Three of those, all by halogens or their atoms, had a stage for which no path to a stable product was found, and the other five were off by 0.8 eV on average (about 80%). These checks, and any counts of repeated searches, are from calculations in our DFT code, another code. The quickest 26 of 28 steps that were searched afresh in both codes had the same sort of outcome, though in one a search found only a part of the path. Their r²SCAN+rVV10 barriers and other energies differed by a mean 0.018 eV (under 2%), and by at most 0.05 eV but for two reaction energies (0.13 and 0.28 eV), whose searches probably found different products. The other 2 weren't compared.", "In a random 44 steps with a whole barrier, a harder search from another seed moved that by a mean 0.04 eV (3%), and lowered no highest saddle by over 0.05 eV, but in two it found only a barrier 0.3 or 0.5 eV (5 or 48%) higher. Of eight with a partial or stray path, it lowered one by 1.05 eV (75% of those barriers' mean). Of 11 with no barrier, it gave a saddle in one. ", "Energies are electronic ones, extrapolated to no smearing, with no zero-point, thermal or entropy terms and no spin–orbit coupling. They hold for this slab and coverage, and the slab's size wasn't varied for this case.", "A lower adsorbed form may still lie nearby. "], "doubts": ["The crystal's own narrow channels run straight through the slab, to its held back."], "reacting_bonds": {"mechanism_searched": "The reacting Ge atom gains F, and its N gains H. The proton goes by way of H₂O, which takes it and gives up one of its own. The learned potential found no product in which those two stay apart, so they may keep a dative bond (···).", "site_and_mechanism": "by a relay", "bonds_to_form": ["Ge85–F158", "O160–H159", "N99–H161"], "bonds_to_break": ["F158–H159", "O160–H161"], "bonds_free_to_break_or_stay": ["Ge85–N99"]}, "outcome": "One saddle was found on the path. The step's largest rise is from the adsorbed complex to the products apart.", "values": [{"quantity": "barrier"}, {"quantity": "saddle's energy from the gas"}, {"quantity": "reverse barrier"}, {"quantity": "largest rise", "definition": "Each method's own largest rise from one state to a later one, between the reactants and the products, among the states that it calculated. In r²SCAN+rVV10 it's from the adsorbed complex to the products apart.", "eV": {"r²SCAN+rVV10": 1.22, "CCSD(T) on a cluster": 1.33, "HSE06-D3(BJ)": 1.26, "rev-vdW-DF2": 1.23, "RPBE": 1.46, "ωB97M-V on a cluster": 1.29}, "agreement": "The slab's 3 methods with dispersion span 0.04 eV, or 3% of r²SCAN+rVV10's value.", "zero_point_term_to_add_eV": {"r²SCAN+rVV10": -0.08}}, {"quantity": "adsorption energy", "definition": "The energy of the adsorbed complex less that of the reactants apart. It's negative where the gas binds, and includes a proton's move to a base. Only places near the reacting sites were searched.", "eV": {"r²SCAN+rVV10": -1.4, "CCSD(T) on a cluster": -1.04, "HSE06-D3(BJ)": -1.21, "rev-vdW-DF2": -1.29, "RPBE": -0.61, "ωB97M-V on a cluster": -1.14}, "agreement": "The slab's 3 methods with dispersion agree on the sign, and span 0.19 eV, or 14% of r²SCAN+rVV10's value. RPBE, without dispersion, has the same sign as r²SCAN+rVV10.", "zero_point_term_to_add_eV": {"r²SCAN+rVV10": 0.22}}, {"quantity": "reaction energy", "definition": "The energy of the products apart less that of the reactants apart. It's negative where the step releases energy. The surface after was relaxed from this path's end, and may not be in its lowest form.", "eV": {"r²SCAN+rVV10": -0.19, "CCSD(T) on a cluster": 0.14, "HSE06-D3(BJ)": 0.04, "rev-vdW-DF2": -0.06, "RPBE": 0.45, "ωB97M-V on a cluster": -0.01}, "agreement": "The slab's 3 methods with dispersion disagree on the sign, and span 0.23 eV, or 121% of r²SCAN+rVV10's value. RPBE, without dispersion, has the opposite sign to r²SCAN+rVV10. CCSD(T) on a cluster has the opposite sign to r²SCAN+rVV10.", "zero_point_term_to_add_eV": {"r²SCAN+rVV10": 0.14}}, {"quantity": "reaction energy before anything leaves", "definition": "The energy of the path's end less that of the reactants apart.", "eV": {"r²SCAN+rVV10": -0.88, "CCSD(T) on a cluster": -0.44, "HSE06-D3(BJ)": -0.58, "rev-vdW-DF2": -0.67, "RPBE": 0.25, "ωB97M-V on a cluster": -0.63}, "agreement": "The slab's 3 methods with dispersion agree on the sign, and span 0.30 eV, or 34% of r²SCAN+rVV10's value. RPBE, without dispersion, has the opposite sign to r²SCAN+rVV10.", "zero_point_term_to_add_eV": {"r²SCAN+rVV10": 0.23}}, {"quantity": "desorption energy of what leaves", "definition": "The energy of the products apart less that of the path's end. It includes the surface's relaxation afterwards, and no barrier to it was searched for.", "eV": {"r²SCAN+rVV10": 0.69, "CCSD(T) on a cluster": 0.58, "HSE06-D3(BJ)": 0.62, "rev-vdW-DF2": 0.61, "RPBE": 0.2, "ωB97M-V on a cluster": 0.62}, "agreement": "The slab's 3 methods with dispersion agree on the sign, and span 0.08 eV, or 12% of r²SCAN+rVV10's value. RPBE, without dispersion, has the same sign as r²SCAN+rVV10.", "zero_point_term_to_add_eV": {"r²SCAN+rVV10": -0.09}}], "notes": ["In the adsorbed complex a proton is already shared or has passed to a base, and no other bond has changed. That is the lowest state found before the highest saddle.", "A separate search over sites and conformers found no product of this equation alone that lies more than 0.05 eV below this path's."], "states": {"about": "All of these are r²SCAN+rVV10's, unless a key names another method. An atom's number is its place in the cell, and a bonded neighbour is any atom within about 1.3 times the sum of the covalent radii, which at a saddle can be a mere contact. Energies count from the surface before the step, with any arriving gas far away. An imaginary wavenumber is from DFT's curvature along a direction that the optimiser's model gave, so its size is roughly a lower limit. Stiff vibrations are the harmonic ones above 1300 cm⁻¹, of the atoms around the reacting bonds alone. A slab's gap and edges are those of the whole thin slab at its k-points, surface states and underside included, so they aren't the material's own. Where a molecule has no bound empty level, its LUMO is a state of its box. The dipole is the whole cell's, and is positive where its positive end is on top. Bader's charges are from VASP's smooth valence density, in basins that critic2 found, and in tests lay up to 0.23 e from those of our DFT code (about 6% of Si's, and 10% of H's). ", "in_order": [{"state": "the surface before the step", "is": "a minimum", "lengths_Å": {"Ge85–N99": 1.8}, "stiff_vibrations_per_cm": [3377], "bonded_neighbours_Å": {"Ge85": "F157 1.76, N99 1.80, N94 1.81, N79 1.81", "N99": "H132 1.02, Si72 1.72, Ge85 1.80"}, "bader_charges_e": {"Ge85": 2.28, "N99": -1.77}, "gap_eV": {"r²SCAN+rVV10": 3.91, "HSE06-D3(BJ)": 4.38}, "band_edges_from_the_vacuum_eV": {"r²SCAN+rVV10": {"highest_filled": -4.49, "lowest_empty": -0.59}, "HSE06-D3(BJ)": {"highest_filled": -5.09, "lowest_empty": -0.7}}, "dipole_e_Å": 0.54, "angles_deg": {"Ge85–N99–Si72": 124}}, {"state": "the first arriving gas", "is": "a molecule of HF", "lengths_Å": {"F158–H159": 0.92}, "stiff_vibrations_per_cm": [4055], "bonded_neighbours_Å": {"F158": "H159 0.92", "H159": "F158 0.92"}, "bader_charges_e": {"F158": -0.77, "H159": 0.77}, "homo_lumo_gap_eV": {"r²SCAN+rVV10": 9.72, "HSE06-D3(BJ)": 10.73}}, {"state": "the second arriving gas", "is": "a molecule of H₂O", "lengths_Å": {"O160–H161": 0.96}, "stiff_vibrations_per_cm": [1629, 3778, 3882], "bonded_neighbours_Å": {"O160": "H161 0.96, H162 0.96", "H161": "O160 0.96"}, "bader_charges_e": {"O160": -1.25, "H161": 0.62}, "homo_lumo_gap_eV": {"r²SCAN+rVV10": 7.19, "HSE06-D3(BJ)": 7.95}}, {"state": "the adsorbed complex", "is": "a minimum off the path, the lowest that was found before the step's heavy atoms react, which may lie at another site", "energy_eV": -1.4, "lengths_Å": {"O160–H159": 3.66, "F158–H159": 3.0, "O160–H161": 0.99, "H159–N150": 1.02, "F158–H153": 1.47}, "stiff_vibrations_per_cm": [1667, 3267, 3345, 3374, 3843], "bonded_neighbours_Å": {"N150": "H159 1.02, H156 1.02, H153 1.08, Si93 1.83", "H153": "N150 1.08", "F158": "none", "H159": "N150 1.02", "O160": "H162 0.96, H161 0.99", "H161": "O160 0.99"}, "bader_charges_e": {"N150": -1.57, "H153": 0.59, "F158": -0.82, "H159": 0.5, "O160": -1.34, "H161": 0.68, "sum over the atoms from the gas": -0.34}, "gap_eV": {"r²SCAN+rVV10": 4.18, "HSE06-D3(BJ)": 4.69}, "dipole_e_Å": 0.22, "other_bonds_since_the_reactants": "N150–H159 formed"}, {"state": "the path's start", "is": "a minimum", "energy_eV": -1.22, "lengths_Å": {"Ge85–F158": 3.79, "O160–H159": 1.51, "N99–H161": 3.26, "F158–H159": 0.98, "O160–H161": 0.99, "Ge85–N99": 1.8}}, {"state": "the saddle", "is": "a saddle", "energy_eV": -0.24, "lengths_Å": {"Ge85–F158": 3.21, "O160–H159": 1.25, "N99–H161": 1.16, "F158–H159": 1.11, "O160–H161": 1.45, "Ge85–N99": 1.9}, "angles_deg": {"H159–F158–Ge85": 69, "N99–Ge85–F158": 65, "F158–H159–O160": 169, "H161–O160–H159": 89, "O160–H161–N99": 157, "Ge85–N99–H161": 94}, "imaginary_wavenumber_per_cm": 486, "stiff_vibrations_per_cm": [1326, 1424, 1476, 1627, 1850, 3247, 3784], "bonded_neighbours_Å": {"Ge85": "F157 1.75, N94 1.77, N79 1.80, N99 1.90", "N99": "H132 1.03, H161 1.16, Si72 1.82, Ge85 1.90", "F158": "H159 1.11", "H159": "F158 1.11, O160 1.25", "O160": "H162 0.96, H159 1.25", "H161": "N99 1.16"}, "bader_charges_e": {"Ge85": 2.27, "N99": -1.68, "F158": -0.82, "H159": 0.69, "O160": -1.31, "H161": 0.55}, "gap_eV": {"r²SCAN+rVV10": 4.29, "HSE06-D3(BJ)": 4.83}, "dipole_e_Å": -0.13}, {"state": "the path's end", "is": "a minimum", "energy_eV": -0.88, "lengths_Å": {"Ge85–F158": 1.91, "O160–H159": 0.98, "N99–H161": 1.06, "F158–H159": 1.69, "O160–H161": 3.12, "Ge85–N99": 1.94}, "stiff_vibrations_per_cm": [1617, 1660, 2735, 3063, 3472, 3747], "bonded_neighbours_Å": {"Ge85": "F157 1.79, F158 1.91, N94 1.81, N79 1.91, N99 1.94", "N99": "H132 1.04, H161 1.06, Si72 1.77, Ge85 1.94", "F158": "Ge85 1.91", "H159": "O160 0.98", "O160": "H162 0.97, H159 0.98", "H161": "N99 1.06"}, "bader_charges_e": {"Ge85": 2.37, "N99": -1.71, "F158": -0.78, "H159": 0.68, "O160": -1.3, "H161": 0.53}, "gap_eV": {"r²SCAN+rVV10": 3.98, "HSE06-D3(BJ)": 4.56}, "dipole_e_Å": 0.18}, {"state": "the surface after the step", "is": "a minimum", "lengths_Å": {"Ge85–F158": 1.83, "N99–H161": 1.05, "Ge85–N99": 1.97}, "stiff_vibrations_per_cm": [1624, 2949, 3096], "bonded_neighbours_Å": {"Ge85": "F157 1.82, F158 1.83, N94 1.83, N79 1.90, N99 1.97", "N99": "H132 1.04, H161 1.05, Si72 1.75, Ge85 1.97", "F158": "Ge85 1.83", "H161": "N99 1.05"}, "bader_charges_e": {"Ge85": 2.39, "N99": -1.7, "F158": -0.76, "H161": 0.52}, "gap_eV": {"r²SCAN+rVV10": 3.87, "HSE06-D3(BJ)": 4.4}, "band_edges_from_the_vacuum_eV": {"r²SCAN+rVV10": {"highest_filled": -4.62, "lowest_empty": -0.75}, "HSE06-D3(BJ)": {"highest_filled": -5.22, "lowest_empty": -0.82}}, "dipole_e_Å": 0.44}, {"state": "the leaving gas", "is": "a molecule of H₂O", "lengths_Å": {"O160–H159": 0.96}, "stiff_vibrations_per_cm": [1628, 3777, 3881], "bonded_neighbours_Å": {"H159": "O160 0.96", "O160": "H159 0.96, H162 0.96"}, "bader_charges_e": {"H159": 0.62, "O160": -1.22}, "homo_lumo_gap_eV": {"r²SCAN+rVV10": 7.2, "HSE06-D3(BJ)": 7.95}}]}, "structures": {"about": "Positions in Å of the reacting groups and the atoms that hold them, with the vacuum along +z. The minima and saddles are r²SCAN+rVV10's. The slab is periodic in its plane, so two bonded atoms may be printed a cell apart.", "the path's start": "Si72 -1.18 2.41 11.57; N79 1.97 1.34 11.49; Ge85 1.55 2.23 13.01; N94 2.22 3.89 13.23; N99 -0.24 2.41 13.02; H132 -0.47 3.22 13.60; F157 2.12 1.33 14.42; F158 -0.12 2.85 16.36; H159 0.01 1.88 16.31; O160 0.09 0.40 16.04; H161 -0.73 0.34 15.49; H162 0.82 0.38 15.40", "the saddle": "Si72 -1.19 2.37 11.57; N79 1.99 1.34 11.47; Ge85 1.72 2.25 13.00; N94 2.25 3.93 13.20; N99 -0.18 2.25 13.08; H132 -0.44 3.03 13.71; F157 2.46 1.35 14.30; F158 0.49 2.68 15.94; H159 0.32 1.64 15.59; O160 0.05 0.58 15.00; H161 -0.23 1.35 13.80; H162 0.88 0.12 14.85", "the path's end": "Si72 -1.21 2.42 11.50; N79 1.92 1.36 11.59; Ge85 1.61 2.17 13.29; N94 2.25 3.86 13.18; N99 -0.29 2.44 13.01; H132 -0.42 3.35 13.49; F157 2.76 1.10 14.16; F158 0.99 2.36 15.08; H159 0.65 0.86 15.79; O160 0.32 -0.05 15.90; H161 -0.83 1.81 13.67; H162 0.85 -0.56 15.29"}, "run_times": ["search for the lowest product with the learned potential PET-MAD and D3(BJ), 3 runs (159 to 162 atoms): 429 to 682 s each on 16 vCPUs (AMD EPYC, Intel Xeon).", "search for the step's paths with the learned potential PET-MAD and D3(BJ) (162 atoms): 7,662 s on 16 vCPUs (AMD EPYC).", "starts for a second search with the learned potential PET-MAD and D3(BJ) (162 atoms): 491 s on 8 vCPUs (AMD EPYC).", "searches for saddles and their ends with a learned potential, and not DFT (162 atoms): 113 s on one shared H100.", "single points on a second search's paths with the learned potential PET-MAD and D3(BJ) (162 atoms): 309 s on 4 vCPUs (AMD EPYC).", "first guesses at the step's saddles with the learned potential PET-MAD and D3(BJ) (159 atoms): 498 s on 16 vCPUs (AMD EPYC).", "relaxations with a learned potential, and not DFT (159 atoms): 13 s on one shared H100.", "checks of the proposed structures with the learned potential PET-MAD and D3(BJ) (159 atoms): 23 s on 8 vCPUs (AMD EPYC).", "search for adsorbed complexes with the learned potential PET-MAD and D3(BJ), 3 runs (162 atoms): 838 to 872 s each on 16 vCPUs (Intel Xeon).", "single points of a molecule or a capped cluster in HSE06-D3(BJ), ωB97M-V, r²SCAN+rVV10, in a triple-zeta basis, in PySCF, 5 runs (2 to 23 atoms): 9 to 210 s each on 8 vCPUs (AMD EPYC, Intel Xeon).", "CCSD(T) of a molecule or a capped cluster in a triple-zeta basis, with MP2 in a quadruple-zeta one, in PySCF, 2 runs (21 to 23 atoms): 815 to 1,630 s each on 16 vCPUs (Intel Xeon).", "CCSD(T) of a molecule or a capped cluster in a triple-zeta basis, with MP2 in a quadruple-zeta one, in PySCF, 3 runs (2 to 3 atoms): 6 to 10 s each on 8 vCPUs (AMD EPYC).", "single points of a molecule or a capped cluster in HSE06-D3(BJ), ωB97M-V, r²SCAN+rVV10, in a triple-zeta basis, in PySCF, 3 runs (26 atoms): 142 to 218 s each on 16 vCPUs (AMD EPYC).", "CCSD(T) of a molecule or a capped cluster in a triple-zeta basis, with MP2 in a quadruple-zeta one, in PySCF, in which at least one calculation stopped for want of memory, 3 runs (26 atoms): 62 to 77 s each on 16 vCPUs (AMD EPYC, Intel Xeon).", "CCSD(T) of a molecule or a capped cluster in a triple-zeta basis, with MP2 in a quadruple-zeta one, in PySCF, 3 runs (26 atoms): 1,663 to 2,178 s each on 32 vCPUs (AMD EPYC, Intel Xeon)."]}